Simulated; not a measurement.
{"formula": "Hf4ON", "space_group": "I4_1md", "property": "band gap", "method": {"name": "HSE06, without phonons or spin–orbit coupling", "program": "dft", "known_error": "In our tests HSE06 closed several narrow gaps, of up to 0.3 eV, and an optical one of 0.75 eV. A zero can also be false where the real crystal has a lower symmetry."}, "notes": ["The calculation keeps the crystal's symmetry, so it could miss a gap that needs orbitals or charges to order, or atoms to pair."], "structure": {"cell": {"a": 7.535, "c": 6.496}, "sites": [["Hf", "8b", 0, 0.2077, 0], ["Hf", "8b", 0, 0.2086, 0.4908], ["O", "4a", 0, 0, 0.7452], ["N", "4a", 0, 0, 0.2448]], "relaxed_in": "r²SCAN", "starting_structure": "a calculated one from the Alexandria database"}, "values": {"band_gap_eV": 0.0}, "ground_state": {"method": "r²SCAN", "program": "dft", "energy_above_hull_meV_per_atom": 80, "band_gap_eV": 0.0, "band_gap_with_spin_orbit_eV": 0.0, "magnetic_order": "none"}, "run_times": {"this_property": ["HSE06 single point with band energies (12 atoms, 5×5×5 k-mesh, bands at 8 k-points): 74 s on 16 vCPUs (Intel Xeon)."]}}